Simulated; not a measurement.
{"film": "amorphous In–Ga oxide (In:Ga = 1:5)", "defect": "an oxygen vacancy", "method": "Plane-wave PAW DFT in VASP 6.6.1, with the potentials In_d, Ga_d_GW, Zn, O and H, at 450 eV, in a periodic amorphous cell of about 72 metal atoms, made self-consistent at the one k-point (¼, ¼, ¼). Each run begins with a rough one in PBEsol, which in a charged cell gives a BRMIX warning, as it starts from neutral atoms. Every run is a single point at a structure that r²SCAN relaxed in our DFT code, in a cell that a learned potential had quenched. A defect's structure is a minimum from a search about one site. It needn't be the lowest there, nor its charge the stable one. The cell has one defect for about 100 O, and a uniform background cancels any charge. Its O are matched to the perfect film's by the least movement, which also names any vacant site, and a distance from the defect is from the nearest of that site and its H. r²SCAN and LAK are meta-GGAs, and HSE06 is a screened hybrid. A shift is a core electron's binding energy, as XPS sees it, less its element's mean in the perfect cell. An initial-state shift has no hole, and is that of the depth of r²SCAN's 1s level, for the metals too. A shift with the hole comes from the cost in total energy of taking an electron from one atom's O 1s, In 3d, Ga 2p or Zn 2p shell and out of the cell, while the valence electrons relax, without spin, and the atoms and the other core electrons are held. That cost less the 1s level's depth is set against its mean over eight O, or two atoms of that metal, drawn at random from the perfect cell, and the difference is added to the initial-state shift. A defect's cell is aligned with the perfect one on the levels of the half of the atoms that lie furthest from the defect. The atoms described are any hydroxyl's O, the nearest metal to any H on metal and, where electrons are trapped, the nearby metal or pair of metals whose spheres gain most s electrons in r²SCAN. Beside an H, those must also match the metals that hold the electrons in our DFT code. If that leaves no O or no metal, the most changed one is added, which is that within 4 Å whose 1s level the defect moves most, up or down. In, Ga and Zn count as bonded to O within 2.65, 2.35 and 2.5 Å, and to H within 2.45, 2.2 and 2.25, and H to O within 1.3.", "film's_making": "The film is modelled by 8 cubic, periodic and stoichiometric cells of 180 atoms, with no surface and no hydrogen of their own. A learned potential cooled each from a melt, at 10 K/ps from 1,900 to 700 K, at no pressure. r²SCAN relaxed the cells to zero pressure, though a cube keeps a shear stress of about 1 GPa, and aged them: it put a vacancy (neutral, and +2) or a proton at each O, or a hydride beside each metal atom, relaxed, undid that and relaxed again, and kept any form that was over 0.04 eV lower with no O–O or metal–metal bond. A wider search can still find lower ones. A sputtered or ALD film isn't made so, and its structure may differ.", "known_errors": "An initial-state shift can have the wrong sign beside a defect: in our first 450 or so defects, r²SCAN's hole added 0.4 to 1.0 eV at a hydroxyl, and took 0.3 to 1.0 eV from a metal with trapped electrons, 0.2 ± 0.1 from a hydride's metal and 0.1 ± 0.2 from an O beside a vacancy. Beside a charged defect that was alone, with no free carriers, the shifts would be roughly 0.2 eV higher for each positive charge and lower for each negative one, which can be 100% of them, and that isn't added. The few drawn atoms leave the zero of the shifts with a hole unsure by about 0.04 eV, or 8% of a shift of 0.5 eV. In five defects' cells, a cutoff of 600 eV or four k-points moved r²SCAN's shifts by at most 0.01 eV, or 2% of their mean size. Between gases, such shifts were within about 5% of those of PySCF with all electrons, though each metal had only two or three gases. No larger cell was tried, and no second code has repeated a film.", "lab_check": "Against hydroxyls' measured O 1s shifts in eight crystalline hydroxides and oxyhydroxides, r²SCAN's were 14% (0.16 eV) off on average, mostly too small, which passes our bar of 25%. LAK's and HSE06's were 12% off. In amorphous InGaZnO₄, ZnGa₂O₄ and ZnAl₂O₄, seven separations of O 1s from a metal's line, less the same in that metal's own oxide, were 92% (0.23 eV) off in r²SCAN, which misses that bar, though the sources themselves scatter by 0.1 to 0.3 eV. The shifts of metal–metal bonds in GaSe and InSe had the right sign and were 33% too small, but are too few for a test. No shift at a vacancy or a hydride was checked.", "series": "XPS shifts: oxygen vacancies in amorphous In–Ga oxide (In:Ga = 1:5)", "cell": {"name": "cell 5, site 147", "atoms_with_no_defect": "In12 Ga60 O108", "side_Å": 12.96, "film's_density_g/cm³": 5.5}, "charge": "+2", "metals_about_the_vacant_site_in_the_perfect_film": "Ga3", "atoms_within_4_Å_of_the_defect_or_described_below,_by_their_numbers_in_this_cell,_xyz_in_Å": "the vacant site: 0.00 0.00 0.00; O 153: -0.79 1.05 1.06; Ga 65: 0.80 0.20 2.00; Ga 62: 1.55 -0.19 -1.62; Ga 42: -2.22 0.05 0.41; O 98: -2.01 -1.61 -0.40; O 72: 1.58 -1.91 -0.98; O 92: 0.24 0.54 -2.64; O 86: 2.47 1.02 -0.54; O 129: -0.20 -1.16 2.66; O 130: 2.41 -0.89 1.41; O 116: -2.94 1.05 -0.98; Ga 50: -1.18 2.91 1.23; O 117: 2.01 1.51 2.25; In 1: -1.70 1.12 -2.75; Ga 35: 3.36 0.73 1.11; O 125: -3.21 -0.64 1.85; Ga 36: 2.80 -2.48 0.43; Ga 43: 0.71 -3.31 -1.84; O 112: -1.16 3.10 -2.12; O 170: 0.08 3.96 0.32", "atoms": [{"line": "O 1s of atom 153", "is": "the most changed O within 4 Å", "neighbours_(and_how_many_O_each_metal_has)": "Ga at 1.86 Å (4 O), Ga at 1.91 Å (4 O), Ga at 2.03 Å (4 O)", "from_the_defect_Å": 1.69, "in_the_perfect_film": "Ga at 1.83 Å (4 O), Ga at 1.95 Å (5 O), Ga at 2.00 Å (4 O), In at 2.62 Å (6 O)", "moved_from_there_Å": 0.86, "initial-state_shift_in_r²SCAN_eV": 0.95, "of_which_the_change_from_the_perfect_film_eV": 0.94, "shift_with_the_hole_eV": {"r²SCAN": 0.8, "LAK": 0.81, "HSE06": 0.83}}, {"line": "Ga 2p of atom 65", "is": "the most changed metal within 4 Å", "neighbours": "O at 1.80, 1.81, 2.03 and 2.03 Å; nearest metal Ga at 2.76 Å", "from_the_defect_Å": 2.16, "in_the_perfect_film": "O at 1.82, 1.85, 1.87 and 2.00 Å; nearest metal Ga at 2.85 Å", "moved_from_there_Å": 0.39, "initial-state_shift_in_r²SCAN_eV": 0.66, "of_which_the_change_from_the_perfect_film_eV": 0.91, "shift_with_the_hole_eV": {"r²SCAN": 0.57, "LAK": 0.58, "HSE06": 0.64}}], "other_atoms_within_4_Å": {"columns": "the atom (and its neighbours), its distance from the defect in Å, its initial-state shift in r²SCAN, and the change in that from the perfect film, in eV", "rows": ["Ga 62 (4 O, was 5 O) 2.24 0.63 0.72", "Ga 42 (4 O, was 5 O) 2.26 0.26 0.53", "O 98 (InGa2) 2.61 0.07 0.50", "O 72 (Ga3) 2.67 1.05 0.45", "O 92 (InGa2) 2.70 0.23 0.35", "O 86 (Ga3) 2.73 0.74 0.60", "O 129 (InGa2) 2.91 0.38 0.63", "O 130 (Ga3) 2.93 0.23 0.37", "O 116 (In2Ga) 3.27 0.03 0.29", "Ga 50 (4 O) 3.37 0.26 0.26", "O 117 (InGa2) 3.37 -0.56 0.19", "In 1 (5 O) 3.42 0.27 0.18", "Ga 35 (5 O, was 4 O) 3.62 0.05 0.30", "O 125 (InGa2) 3.75 0.58 0.73", "Ga 36 (5 O) 3.76 0.30 0.16", "Ga 43 (4 O) 3.86 0.07 0.03", "O 112 (InGa2) 3.93 -0.26 0.02", "O 170 (InGa2) 3.97 0.24 -0.07"]}, "initial-state_shifts_in_r²SCAN_of_the_cell's_107_O": {"mean_change_from_the_perfect_film_of_the_12_within_4_Å_eV": 0.42, "greatest_eV": {"here": 1.05, "at_the_same_sites_in_the_perfect_film": 0.7}, "number_over_+0.8_eV": {"here": 3, "at_the_same_sites_in_the_perfect_film": 0}}, "rough_addition_to_the_shifts_beside_the_defect_if_it_were_alone,_with_no_background_or_free_carriers,_as_a_point_charge_in_the_film's_calculated_static_permittivity_eV": 0.44, "mean_seconds_for_one_hole_on_16_vCPUs,_with_the_last_two_starting_from_r²SCAN's_orbitals": {"the start in PBEsol": 276, "r²SCAN": 414, "LAK": 506, "HSE06": 2899}, "run_times": ["r²SCAN ground state, with core levels and field gradients, in VASP, 2 runs (179 to 180 atoms): 732 to 736 s each on 16 vCPUs (AMD EPYC).", "single points with a core hole in r²SCAN, then LAK, then HSE06, in VASP, 2 runs (179 atoms): 3,770 to 4,424 s each on 16 vCPUs (AMD EPYC).", "LAK ground state, with core levels and field gradients, in VASP (179 atoms): 869 s on 16 vCPUs (Intel Xeon).", "HSE06 ground state, with core levels and field gradients, in VASP (179 atoms): 4,299 s on 16 vCPUs (AMD EPYC)."]}